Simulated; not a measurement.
{"formula": "Zn2V2O7", "space_group": "C2/m", "property": "electric field gradients and quadrupole couplings", "method": {"name": "r²SCAN", "program": "dft", "known_error": "In our tests on 74 crystals, 83 quadrupole couplings of various elements lay typically 10% from the measured ones, and within 25% four times in five, though small ones can be far off."}, "notes": ["The gradients are for atoms at rest. Vzz is the tensor's principal value of largest size. A coupling is the size of eQVzz/h, for the isotope's tabulated quadrupole moment Q (Stone, IAEA, INDC(NDS)-0833, 2021). A site's number counts its element's sites in the structure's order.", "The remaining notes are on the crystal's structure and ground state.", "In our tests on thirteen oxides of pentavalent V, the gap in r²SCAN was from 13% narrower than the measured one to 30% wider, and more often wider."], "caution": "Some of these results are doubtful; see the notes after them.", "structure": {"cell": {"a": 6.577, "b": 8.435, "c": 4.98, "beta": 105.4}, "sites": [["Zn", "4g", 0, 0.3146, 0], ["V", "4i", 0.2352, 0, 0.4004], ["O", "2c", 0, 0, 0.5], ["O", "4i", 0.4223, 0, 0.7234], ["O", "8j", 0.2223, 0.1672, 0.2091]], "relaxed_in": "r²SCAN", "starting_structure": "a calculated one from the Materials Project"}, "values": {"sites": {"Zn": {"Vzz_1e21_V_per_m2": 6.07, "asymmetry": 0.02, "isotope": "67Zn", "quadrupole_coupling_size_MHz": 17.9, "highest_NQR_line_MHz": 5.37}, "V": {"Vzz_1e21_V_per_m2": 7.09, "asymmetry": 0.17, "Vzz_axis": "towards a neighbouring O", "isotope": "51V", "quadrupole_coupling_size_MHz": 8.92, "highest_NQR_line_MHz": 1.91}, "O1": {"Vzz_1e21_V_per_m2": 4.31, "asymmetry": 0.15, "isotope": "17O", "quadrupole_coupling_size_MHz": 2.67, "highest_NQR_line_MHz": 0.796}, "O2": {"Vzz_1e21_V_per_m2": 2.92, "asymmetry": 0.84, "isotope": "17O", "quadrupole_coupling_size_MHz": 1.81, "highest_NQR_line_MHz": 0.491}, "O3": {"Vzz_1e21_V_per_m2": -3.98, "asymmetry": 0.88, "isotope": "17O", "quadrupole_coupling_size_MHz": 2.46, "highest_NQR_line_MHz": 0.664}}}, "ground_state": {"method": "r²SCAN", "program": "dft", "energy_above_hull_meV_per_atom": 23, "magnetic_order": "none"}, "notes_on_the_results": {"notes": ["By Löwdin's projections, V's d orbitals hold 3.23 electrons, and dxy + dx²−y² − (dxz + dyz)/2 − dz² is +0.19, with z along the axis of Vzz. These counts move charge from anions to cations, so they compare only between sites with like neighbours, and to about 0.03 electron. A positive imbalance makes Vzz more positive, but uneven p orbitals, which aren't counted, often outweigh it.", "Where the asymmetry is near 1, Vzz's sign and axis say little.", "The remaining notes are on the crystal's structure and ground state.", "The crystal lies 23 meV per atom above another structure of this formula, one from the Materials Project in space group C2/c."]}, "run_times": {"this_property": ["r²SCAN single point with electric field gradients (11 atoms, 288 k-points): 16 s on 4 vCPUs (AMD EPYC).", "r²SCAN single point (11 atoms, 288 k-points): 22 s on 4 vCPUs (AMD EPYC).", "Together these used 2.5 vCPU-minutes."]}}